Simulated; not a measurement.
{"formula": "BaCu2Si3", "space_group": "Cmcm", "property": "relaxed structure and formation energy", "method": {"name": "r²SCAN", "program": "dft", "known_error": "On alloys and other crystals with few anions or none in our tests, it missed measured formation enthalpies by 0.05 eV per atom and volumes by 1.5% on average. Its competing phases and elements may have used any of our builds. Put on one zero, their energies agreed within 0.13 meV per atom in nine of ten, but about one magnetic run in fifty ended in another state."}, "notes": ["A learned potential took the relaxation's first steps, and DFT finished it. No distortion of lower symmetry was looked for, except any that an order of spins or orbitals brings, so the crystal may be unstable against one.", "The hull is built from a list of measured and predicted phases of these elements, in the same method. Most of those were relaxed by a learned potential and then loosely by DFT, which in a few left the potential's cell as it was.", "In our tests the cohesive energies of 22 transition metals missed by 0.4 eV per atom on average, and a compound carries its elements' errors in proportion.", "The states at the Fermi level are averaged over about 0.1 eV.", "A label such as Si1 counts that element's sites, in the structure's order.", "The formation energy is relative to bcc Ba, fcc Cu and diamond Si.", "Our list of phases has no other structure of this formula, so none was compared."], "values": {"formation_energy_eV_per_atom": -0.219, "energy_above_hull_meV_per_atom": 82, "cohesive_energy_eV_per_atom": 4.19, "band_gap_eV": 0.0, "states_at_fermi_level_per_eV_per_atom": 0.36, "unenhanced_sommerfeld_coefficient_mJ_per_K2_per_mol_of_atoms": 0.85, "density_g_per_cm3": 5.08, "volume_Å3_per_atom": 19.01, "magnetic_order": "none", "dimensions_of_bonding": 3, "is_polar": false, "nearest_neighbours_Å": {"Si–Si": 2.29, "Cu–Si": 2.39, "Ba–Si": 3.24}, "neighbours": {"Ba": "10 Si at 3.24 to 3.39 Å and 8 Cu (4 at 3.53 and 4 at 3.57 Å) [2 more Si at 3.87 Å]", "Cu": "4 Si (2 at 2.39 and 2 at 2.47 Å), 1 Cu at 2.51 Å and 4 Ba (2 at 3.53 and 2 at 3.57 Å) [2 more Cu at 3.07 Å]", "Si1": "4 Cu at 2.47 Å, 2 Si at 2.51 Å and 2 Ba at 3.39 Å [2 more Ba at 3.87 Å]", "Si2": "2 Si at 2.29 and 2.51 Å, 2 Cu at 2.39 Å and 4 Ba (1 at 3.24, 1 at 3.25 and 2 at 3.37 Å)"}, "lowest_mixture_of_other_formulas": [{"formula": "BaCu9Si4", "space_group": "I4/mcm", "share_of_atoms": 0.391, "formation_energy_eV_per_atom": -0.218, "structure_is_from": "the Materials Project"}, {"formula": "Ba4Cu3Si20", "space_group": "Pm-3n", "share_of_atoms": 0.348, "formation_energy_eV_per_atom": -0.246, "structure_is_from": "the Materials Project"}, {"formula": "Ba2CuSi3", "space_group": "Fddd", "share_of_atoms": 0.262, "formation_energy_eV_per_atom": -0.499, "structure_is_by_analogy": true}], "energy_above_that_mixture_meV_per_atom": 82}, "structure": {"cell": {"a": 7.691, "b": 9.656, "c": 6.142}, "sites": [["Ba", "4c", 0, 0.1976, 0.25], ["Cu", "8e", 0.3371, 0, 0], ["Si", "4c", 0, 0.6527, 0.25], ["Si", "8g", 0.1491, 0.8842, 0.25]], "relaxed_in": "r²SCAN", "before_relaxation": {"source": "a calculated one from the Alexandria database", "space_group": "Cmcm", "cell": {"a": 7.755, "b": 9.687, "c": 6.173}, "sites": [["Ba", "4c", 0, 0.1971, 0.25], ["Cu", "8e", 0.3362, 0, 0], ["Si", "4c", 0, 0.6524, 0.25], ["Si", "8g", 0.1488, 0.8831, 0.25]]}}, "notes_on_the_results": {"notes": ["No lower state came from starting with parallel spins."]}, "run_times": {"relaxation_and_ground_state": ["The learned potential PET-MAD, first guess at the structure, which DFT may not use (12 atoms): 10 s on 4 vCPUs (Intel Xeon).", "r²SCAN single point, 5 runs (12 atoms): from 12 s (36 k-points, spin-polarised) to 27 s (384 k-points) on 4 vCPUs (AMD EPYC), summing to 85 s.", "r²SCAN relaxation, 2 runs (12 atoms): 8 s (160 k-points, 5 steps) and 11 s (384 k-points, 4 steps) on 16 vCPUs (AMD EPYC).", "r²SCAN single point with band energies (12 atoms, 200 k-points, bands at 197 k-points): 12 s on 16 vCPUs (AMD EPYC).", "Together these used 15 vCPU-minutes."]}}